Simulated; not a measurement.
{"formula": "ZnC4N2H4I2", "space_group": "P2_1/m", "property": "refractive index and optical absorption", "method": {"name": "r²SCAN+rVV10 by independent particles, moved to HSE06's gap, without excitons, local fields, phonons or spin–orbit coupling", "program": "dft", "known_error": "In our tests on 54 crystals with direct gaps over 1.2 eV, it missed the refractive index measured below the gap by 3% on average, while Abbe numbers were about a quarter too high, and absorption near the edge was often only half the measured."}, "notes": ["Local fields would lower the index and the absorption most for light polarised perpendicular to its chains. If p, d or f levels of I form a band edge, spin–orbit coupling mixes them, which can brighten a weak or forbidden transition, though not one that parity forbids, and can shrink the spread between polarisations.", "The onsets share the error of HSE06's gap. In our tests on 150 semiconductors to which it gave 1 to 4 eV, HSE06 missed the measured gap by 0.3 eV on average, and was up to about 1 eV too narrow in ionic ones.", "Coordinates of k are in the reciprocal axes of the conventional cell.", "The remaining notes are on the crystal's structure and ground state.", "The gap in r²SCAN+rVV10 is typically 20 to 30% too narrow, by our tests.", "With spin–orbit coupling a gap in r²SCAN+rVV10 is usually too narrow, so it needn't be nearer the real one than the gap without."], "caution": "Some of these results are doubtful; see the notes after them.", "structure": {"cell": {"a": 6.286, "b": 9.762, "c": 7.397, "beta": 110.07}, "sites": [["Zn", "2e", 0.1392, 0.25, 0.0526], ["C", "4f", 0.3063, 0.029, 0.8572], ["C", "4f", 0.4577, 0.566, 0.8325], ["N", "4f", 0.3498, 0.0947, 0.0244], ["H", "4f", 0.1493, 0.0528, 0.7424], ["H", "4f", 0.4248, 0.618, 0.696], ["I", "2e", 0.1324, 0.25, 0.3921], ["I", "2e", 0.7722, 0.25, 0.7707]], "relaxed_in": "r²SCAN+rVV10", "starting_structure": "a measured one from the Crystallography Open Database"}, "values": {"refractive_index_at_long_wavelengths": 1.9, "electronic_permittivity": 3.6, "refractive_index_at_589_nm": 1.99, "refractive_index_at_589_nm_by_polarisation": {"along b": 1.85, "at 25° from a": 1.9, "at 45° from c": 2.2}, "birefringence_at_long_wavelengths": 0.265, "birefringence_at_589_nm": 0.347, "abbe_number": null, "onset_of_direct_absorption_at_1_per_μm_eV": 2.71, "onset_above_band_gap_eV": 0.01, "onset_of_direct_absorption_at_10_per_μm_eV": 3.36, "direct_absorption_at_589_nm_per_μm": 0, "efficiency_of_an_ideal_solar_cell_0.5_μm_thick_by_direct_absorption_percent": 8.4}, "ground_state": {"method": "r²SCAN+rVV10", "program": "dft", "energy_above_hull_meV_per_atom": 201, "magnetic_order": "none"}, "notes_on_the_results": {"notes": ["Every transition is moved up by 0.75 eV, which makes the least direct gap 2.70 eV, as in HSE06. That is also its band gap.", "The transition across r²SCAN+rVV10's least direct gap, at the zone-boundary point k = (0.5, 0, −0.5), is weak: its Kane energy 2|p|²/m is 0.29 eV, as a mean over polarisations. That is summed over the 2 transitions within about 0.03 eV of the lowest. The first transition at that point whose mean Kane energy is 1 eV or more lies 2.58 eV higher.", "Some polarisation reaches 1 per μm at 2.70 eV, and at 2.99 eV all of them do, a spread of 0.29 eV. The first polarisation lies at 54° from c and the last at 31° from a, 87° apart.", "Up to 10 eV, the mean ε₂, smoothed by 0.1 eV, has 6 peaks, of which the lowest in energy and the most prominent are 1.5 at 3.5 eV, 2.5 at 5.3 eV, 6.4 at 7.5 eV and 5.1 at 8.2 eV.", "The mean index rises by 0.1121 from 656 to 486 nm, for an Abbe number of 8.8, which doesn't count, since the crystal absorbs at or near those wavelengths.", "Sunlight (AM1.5G) offers 4.0 mA/cm² above the band gap of 2.70 eV, of which a film 500 nm thick on a mirror, with no reflection at its front, absorbs 3.8. With only the radiative loss of a perfect absorber with that gap, a film's efficiency would be 8.4%.", "Spin–orbit coupling, which is left out, narrows the least direct gap by 0.15 eV, and may move the onsets by as much."]}, "run_times": {"this_property": ["HSE06 single point with band energies (26 atoms, 24 k-points, bands at 4 k-points): 35 s on 16 vCPUs (AMD EPYC).", "r²SCAN+rVV10 single point with independent-particle optics, 2 runs (26 atoms, 40 k-points): 25 s (1 k-point for the optics, 39 empty bands) and 5.9 min (87 empty bands, k·p interpolation between the k-points) on 16 vCPUs (AMD EPYC).", "Together these used 1.8 vCPU-hours."]}}